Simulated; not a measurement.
{"formula": "HfCoNiGa", "space_group": "F-43m", "property": "magnetic moments under pressure", "method": {"name": "r²SCAN, from cells of slightly less and more volume with the shape and atoms relaxed, at 0 K", "program": "dft", "known_error": "In our tests of r²SCAN on three strongly magnetic metals, the net moment's fall with pressure was within 12% of the measured one in two of them, but three times too small in YFe₂, and in 29 crystals whose d ln m/d ln V was 1 or more, another meta-GGA found no magnetic order in half, and typically differed by a factor of two in the rest."}, "notes": ["The values leave out spin–orbit coupling.", "The remaining notes are on the crystal's structure and ground state.", "r²SCAN puts the magnetic metals Cr, Fe and Co too low in energy beside many of their compounds, so one that has been made can seem unstable, most of all where that element is among its competing phases.", "r²SCAN can give a metal moments that are too large, or that the real one lacks, and can choose the wrong order."], "structure": {"cell": {"a": 6.043}, "sites": [["Hf", "4a", 0, 0, 0], ["Co", "4c", 0.25, 0.25, 0.25], ["Ni", "4d", 0.75, 0.75, 0.75], ["Ga", "4b", 0.5, 0.5, 0.5]], "relaxed_in": "r²SCAN", "starting_structure": "a calculated one from the Open Quantum Materials Database"}, "values": {"log_moment_slope_with_log_volume": 0.68, "hydrostatic_bulk_modulus_GPa": 170}, "ground_state": {"method": "r²SCAN", "program": "dft", "energy_above_hull_meV_per_atom": 23, "magnetic_order": "ferromagnetic"}, "notes_on_the_results": {"notes": ["With 2% less and more volume (steps of 0.02 in ln V), and the shape and atoms relaxed, in the same magnetic order, the pressure changes by +3.54 and −3.24 GPa, which is a bulk modulus of 170 GPa.", "The integral of the spin density's size, which is 0.59 μB per atom, changes by −1.33% when squeezed and by +1.40% when stretched, so d ln m/d ln V is 0.68. The net moment changes by −0.002 and +0.002 μB per formula unit."]}, "run_times": {"this_property": ["r²SCAN relaxation in a fixed cell, 3 runs (4 atoms, 16×16×16 k-mesh, spin-polarised, 1 step): 10 to 11 s each on 16 vCPUs (AMD EPYC), summing to 32 s."]}}